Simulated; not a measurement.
{"formula": "ZnPdF6", "space_group": "R-3", "property": "point defect", "of": {"defect": "In on Zn's site"}, "method": {"name": "DD-RSH-CAM supercell at one k-point, with the atoms held where r²SCAN left them after a search in PBEsol, and corrected for its size", "program": "VASP 6.6.1, with our DFT code for the band gap and the permittivities, and pydefect 0.10.1 for the correction", "known_error": "Seventeen donors' levels were 0.19 eV from measured ones on average, but the six deeper than 0.1 eV were 0.4 off and the worst 1.7."}, "notes": ["Charges from +1 to −1 were calculated, in a supercell of 64 atoms whose images lie 9.9 Å apart. There, at one mean-value k-point, away from Γ, VASP relaxed nine defect structures with PBEsol, and then, with r²SCAN, the best at each charge that the defect held. A relaxation stops, often at its first step in the second functional, once it is predicted to gain under 4 meV more in the first or 8 meV in the second, and that gain is counted. One that runs out of steps may have up to 50 meV left. The size correction (after Kumagai and Oba) uses a static permittivity of 6.0 to 7.0 by axis.", "VASP then ran DD-RSH-CAM on three of the defect's structures and on the perfect cell, with the atoms held. Those are the states that were stable in r²SCAN or might become so, and the hybrid hasn't tested any other charge. The valence-band top is the perfect cell's highest level, moved by r²SCAN's step from its k-point to the true top, and the gap of 6.7 eV is DD-RSH-CAM's by our DFT code. DD-RSH-CAM's share of exact exchange falls from 100% at short range to 28% at long range, which is the inverse of the crystal's electronic permittivity, and is half way between at 0.4 Å. Where a band edge is made of d levels whose shell isn't full, DD-RSH-CAM's gap can be far too wide: by 1 to 3 eV in the monoxides from MnO to NiO (Liu et al., 2020, J. Phys.: Condens. Matter 32, 015502). In our tests it is 0.7 eV too wide in TiO₂, whose shell is empty, and in LiCoO₂, whose cobalt has no moment, it is 6.5 eV where HSE06 gives 4.2.", "Only the nearest neighbours are listed, so longer bonds may be left out.", "The remaining notes are on the crystal's structure and ground state.", "In our tests on compounds of Rh, Ir, Pd, Pt or Au with oxygen or a halogen, the gap in r²SCAN was typically 30 to 50% narrower than HSE06's, which may itself be too wide."], "caution": "Some of these results are doubtful; see the notes after them.", "structure": {"cell": {"a": 4.954, "c": 13.646}, "sites": [["Zn", "3a", 0, 0, 0], ["Pd", "3b", 0, 0, 0.5], ["F", "18f", 0.0102, 0.3594, 0.2485]], "relaxed_in": "r²SCAN", "starting_structure": "a measured one from the Crystallography Open Database"}, "values": {"host_band_gap_eV": 6.72, "stable_charges": [1, 0], "further_charges_may_be_stable": true, "transition_levels": [{"charges": "+1/0", "above_valence_band_eV": 4.48, "below_conduction_band_eV": 2.23}]}, "ground_state": {"method": "r²SCAN", "program": "our DFT code", "energy_above_hull_meV_per_atom": 0, "magnetic_order": "none"}, "notes_on_the_results": {"notes": ["As the Fermi level rises through the gap, the defect's charge goes from +1 to 0. (+1/0) lies 4.48 eV above the valence-band top and 2.23 eV below the conduction-band bottom. No negative state was found to be stable in the gap (but no starting structure put a second electron into the first one's distortion).", "Counting from the valence-band top, the study from r²SCAN's energies, in HSE06's gap of 3.9 eV, has (+1/0) at 2.43 eV. That puts (+1/0) 1.43 eV below HSE06's conduction-band bottom. That study's energy at a charge of 0 isn't plain r²SCAN's, whose self-interaction tends to spread a carrier. The trapped electron's energy is taken from its orbital, as calculated in the same structure without that carrier.", "At a charge of +1, it has 6 F at 2.08 Å, where Zn had 6 F at 2.01 Å. At a charge of 0, with one unpaired electron and 76% of the atoms' spin on one Pd, it has 6 F at 2.00 to 2.10 Å, where Zn had 6 F at 2.01 Å.", "At a charge of 0, DD-RSH-CAM leaves a force of 1.9 eV/Å, net of any in the perfect cell, on an atom, so that state might gain up to some tenths of an eV by relaxing. With self-interaction taken out, the study in r²SCAN traps an electron 1.43 eV from the conduction-band bottom, at a charge of 0. Methods can differ by half an eV or more on such a carrier, even on one structure.", "At a charge of −1 the extra electrons spread widely from each of the search's usual starting structures that settled in PBEsol, whose conduction band lies too low. So three distorted starting structures were relaxed again at a k-point where that band lies 0.07 eV higher. None gave a settled structure with those electrons localised in the gap. A DX centre isn't ruled out."]}, "run_times": {"this_property": ["Our DFT code, r²SCAN DFPT permittivity and Born charges with their ground state (8 atoms, 196 k-points, further k-points of its own for the field's response): 8 s on 16 vCPUs (AMD EPYC).", "Our DFT code, RPA@r²SCAN dielectric matrix at one q-point with its ground state (8 atoms, 9 k-points, 868 empty bands, 150 eV screening cutoff): 11 s on 4 vCPUs (AMD EPYC).", "Our DFT code, DD-RSH-CAM single point (8 atoms, 100 k-points): 21 s on 16 vCPUs (AMD EPYC).", "Our DFT code, DD-RSH-CAM's screened stand-in single point with band energies (8 atoms, 100 k-points, bands at 1 k-point): 26 s on 16 vCPUs (AMD EPYC).", "Our DFT code, r²SCAN single point (8 atoms, 100 k-points): 5 s on 4 vCPUs (AMD EPYC).", "Our DFT code, HSE06 single point with band energies (8 atoms, 100 k-points, bands at 1 k-point): 22 s on 16 vCPUs (AMD EPYC).", "Our DFT code, r²SCAN single point with band energies (8 atoms, 6×6×6 k-mesh, bands at 4 k-points): 6 s on 4 vCPUs (AMD EPYC).", "Our DFT code, r²SCAN DFPT Γ-point phonons, permittivity and Born charges with their ground state (8 atoms, 196 k-points, further k-points of its own for the field's response): 17 s on 16 vCPUs (AMD EPYC).", "pydefect, finite-size charge corrections, 14 runs: 2 to 3 s each on 4 vCPUs, summing to 36 s.", "Its runs, timed or not, include those on the perfect crystal, and the semilocal search for the defect's structures."]}}